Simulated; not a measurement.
{"molecule": "V(OH)", "what": "The cross section and rate for the ionisation of hydroxovanadium by electrons, with its polarisability, in the gas", "formula": "HOV", "ligands": {"OH": "hydroxo"}, "about": "Each species is calculated as one molecule in vacuum, in its lowest form found. Molecules are chosen to fill series, and some have never been made.", "series": ["The ions of M(OH), in the gas", "The ions of VX, in the gas", "The ions of VOₙ(OH), in the gas", "The ions of V(OH)ₙ, in the gas"], "method": {"structure": "The lowest form found of the neutral, a quintet, from starts that the learned potential OrbMol-v2 proposed. It was relaxed in ωB97X-D3(BJ), in PySCF.", "cross_section": "The binary-encounter-Bethe (BEB) model of Kim and Rudd (Phys. Rev. A 50, 3954), a formula with no fitted constant, on the binding and kinetic energies of Hartree–Fock orbitals from PySCF 2.15.1. Those are in def2-TZVP. The level with the largest share (84%) of the orbital that ωB97X-D3(BJ)'s ion lacks is moved to ωB97M-V's vertical ionisation energy, as is any that lies above that, and the others keep Hartree–Fock's energies, which are often too deep. The rates depend strongly on those levels, so they're rougher than the peak. It's the total over all the ions that a collision gives, but leaves out excitation followed by autoionisation. Orbitals of like energies are listed together. Atoms beyond Ne have that basis uncontracted, and SBKJC core potentials, after Huo and Kim (Chem. Phys. Lett. 319, 576). Ionisation from those cores is left out.", "on_G₀W₀'s_levels": "The same sum, on ωB97X-D3(BJ)'s orbitals in that basis, with their binding energies from PySCF's G₀W₀ (density-fitted, by analytic continuation), and with no level moved. Each estimates a band of the photoelectron spectrum, without spin–orbit coupling, though beyond about 20 eV a real band often breaks up into satellites. Levels that DFT puts deeper than 40 eV only keep DFT's energies, and are marked so. A level's make-up is Löwdin's, in the free atoms' orbitals. Each spin has levels of its own, which only roughly stand for the ion's multiplets.", "dipole_and_polarisability": "ωB97M-V without its VV10 term, in PySCF, with all electrons in x2c-TZVPPall and diffuse functions. The polarisability is the electronic part alone, from the dipole in small static fields."}, "checks_against_measurements": ["On 1 measured peak cross section of a transition metal's compound, BEB on Hartree–Fock's levels is off by 0.30 Å² (2.0%), but that is too few to judge. BEB on G₀W₀'s levels is off by 9.7%.", "The rates, and the cross sections away from the peak, aren't checked.", "On 23 measured first photoelectron bands of transition metals' compounds (mostly closed shells), G₀W₀ is off by a mean of 0.25 eV (2.6%) and at most 0.7 eV, which passes the limit of 5% that was set beforehand. Their deeper levels aren't checked.", "On 16 measured polarisabilities (of hydrides, halides, three metallocenes and OsO4), ωB97M-V is off by a mean of 0.31 Å³ (3.6%), which passes the limit of 6% that was set beforehand, as do its trends. It had no case like this one, so this counts as unchecked."], "vertical_ionisation_energy_eV": {"ωB97M-V": 6.86, "PBE0-D3(BJ)": 7.02, "r²SCAN-D4": 7.1, "B2GP-PLYP-D3(BJ)": 6.85, "CCSD(T)": 6.93}, "Hartree–Fock_orbitals_[binding_eV,kinetic_eV,electrons]": [[6.7, 12.5, 1, "moved to the ionisation energy"], [11.3, 99.9, 1], [12.0, 118.9, 2], [12.2, 55.7, 1], [12.5, 57.1, 1], [12.8, 60.0, 1], [13.9, 85.1, 1], [16.8, 54.6, 1], [17.2, 58.7, 1], [33.9, 74.4, 2], [49.8, 73.7, 2], [51.6, 72.8, 1], [57.6, 74.1, 2], [58.4, 74.2, 1], [83.5, 40.5, 1], [89.7, 40.8, 1], [557.7, 794.4, 2]], "BEB_cross_section_Å²": {"8 eV": 0.32, "10 eV": 0.844, "12 eV": 1.27, "15 eV": 2.09, "20 eV": 3.28, "30 eV": 4.7, "50 eV": 5.69, "70 eV": 5.91, "100 eV": 5.78, "200 eV": 4.78, "500 eV": 2.96, "1000 eV": 1.84}, "its_peak": {"eV": 74, "Å²": 5.91}, "BEB_rate_coefficient_for_Maxwellian_electrons_m³_per_s": {"kT = 2 eV": {"value": 8.7e-16, "with_the_methods'_highest_and_lowest_ionisation_energies": [7.3e-16, 8.8e-16]}, "kT = 3 eV": {"value": 3.9e-15, "with_the_methods'_highest_and_lowest_ionisation_energies": [3.4e-15, 3.9e-15]}, "kT = 5 eV": {"value": 1.5e-14, "with_the_methods'_highest_and_lowest_ionisation_energies": [1.4e-14, 1.5e-14]}, "kT = 10 eV": {"value": 5.5e-14, "with_the_methods'_highest_and_lowest_ionisation_energies": [5.3e-14, 5.5e-14]}}, "on_G₀W₀'s_levels": {"G₀W₀_levels_[binding_eV,kinetic_eV,electrons,make-up]": [[6.9, 28.7, 1, "76% V 4s"], [7.9, 116.8, 2, "93% V 3d"], [8.2, 115.9, 1, "90% V 3d"], [11.1, 58.8, 2, "91% O 2p"], [11.5, 64.4, 2, "86% O 2p"], [15.6, 57.8, 2, "70% O 2p"], [29.3, 75.2, 2, "75% O 2s"], [44.3, 73.2, 2, "100% V 3p", "DFT's"], [45.8, 72.4, 1, "98% V 3p", "DFT's"], [48.5, 73.6, 3, "99% V 3p", "DFT's"], [72.5, 40.2, 1, "99% V 3s", "DFT's"], [75.8, 40.5, 1, "99% V 3s", "DFT's"], [521.7, 793.9, 2, "100% O 1s", "DFT's"]], "BEB_cross_section_Å²": {"8 eV": 0.198, "10 eV": 0.788, "12 eV": 1.41, "15 eV": 2.44, "20 eV": 3.86, "30 eV": 5.54, "50 eV": 6.85, "70 eV": 7.2, "100 eV": 7.11, "200 eV": 5.92, "500 eV": 3.67, "1000 eV": 2.27}, "its_peak": {"eV": 78, "Å²": 7.22}, "BEB_rate_coefficient_for_Maxwellian_electrons_m³_per_s": {"kT = 2 eV": 8.5e-16, "kT = 3 eV": 4.1e-15, "kT = 5 eV": 1.7e-14, "kT = 10 eV": 6.4e-14}, "agreement": "Its first level, at 6.89 eV, is within 1% of ωB97M-V's vertical ionisation energy. Its peak is 22% above that on Hartree–Fock's levels, and its rate at kT = 3 eV is 6% above theirs."}, "in_ωB97M-V": {"dipole_moment_D": 1.97, "mean_polarisability_Å³": 12.0}, "atoms_in_ωB97X-D3(BJ)_Å": "V 0.000 0.000 0.000; O 0.690 -0.341 1.645; H 1.315 -1.028 1.889", "run_times": ["ωB97X-D3(BJ) relaxations of a neutral species, with its vibrations, and its single points in four functionals and with spin–orbit coupling, and its ions at that structure, its Hartree–Fock orbitals and its dipole in small fields, in PySCF (3 atoms): 382 s on 4 vCPUs (AMD EPYC).", "ωB97X-D3(BJ) single points of a neutral and its cation, with the neutral's Hartree–Fock orbitals and G0W0 levels, in PySCF (3 atoms): 27 s on 4 vCPUs (AMD EPYC)."]}